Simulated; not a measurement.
{"formula": "Cs2RbTiCl6", "space_group": "C2/m", "property": "refractive index and optical absorption", "method": {"name": "r²SCAN+U+rVV10 by independent particles, moved to HSE06's gap, without excitons, local fields, phonons or spin–orbit coupling", "program": "dft", "known_error": "We have no test on magnets, and in our tests on 54 other crystals with direct gaps over 1.2 eV, it missed the refractive index measured below the gap by 3% on average."}, "notes": ["In a magnet one shift for all transitions is crude, and those within an ion's own shell, which colour many such crystals, are missing.", "The onsets share the error of HSE06's gap. In our tests on 44 magnetic insulators of 3d metals, HSE06 missed the measured gap, mostly an edge of absorption, by 0.7 eV on average, and was usually too wide.", "Coordinates of k are in the reciprocal axes of the conventional cell.", "The remaining notes are on the crystal's structure and ground state.", "The crystal's structure is within 0.1 Å of space group I4/m.", "In our tests on five chlorides and bromides, the gap in r²SCAN with a U was up to 1.5 eV too narrow.", "r²SCAN+U+rVV10 can choose the wrong magnetic order, or give one to a crystal that really has none.", "A U can give moments to a compound with one d electron that really has none, as it does the metal SrVO₃, and VO₂, whose ions really pair.", "With a U, an order of the d orbitals can distort a crystal far more than it really does."], "caution": "Some of these results are doubtful; see the notes after them.", "structure": {"cell": {"a": 10.766, "b": 11.156, "c": 7.595, "beta": 134.75}, "sites": [["Cs", "4g", 0, 0.2506, 0], ["Rb", "2c", 0, 0, 0.5], ["Ti", "2d", 0, 0.5, 0.5], ["Cl", "4h", 0, 0.2789, 0.5], ["Cl", "4i", 0.2295, 0, 0.3956], ["Cl", "4i", 0.3311, 0, 0.0611]], "relaxed_in": "r²SCAN+U+rVV10 (U = 1.4 eV on Ti)", "starting_structure": "a calculated one from the Alexandria database"}, "values": {"refractive_index_at_long_wavelengths": 1.68, "electronic_permittivity": 2.82, "refractive_index_at_589_nm": 1.71, "refractive_index_at_589_nm_by_polarisation": {"along b": 1.7, "at 67° from c": 1.71, "at 22° from a": 1.71}, "birefringence_at_long_wavelengths": 0.009, "birefringence_at_589_nm": 0.011, "abbe_number": null, "onset_of_direct_absorption_at_1_per_μm_eV": 4.8, "onset_above_band_gap_eV": 2.07, "onset_of_direct_absorption_at_10_per_μm_eV": 5.03, "direct_absorption_at_589_nm_per_μm": 0, "efficiency_of_an_ideal_solar_cell_0.5_μm_thick_by_direct_absorption_percent": 0.8}, "ground_state": {"method": "r²SCAN+U+rVV10", "program": "dft", "energy_above_hull_meV_per_atom": 8, "magnetic_order": "ferromagnetic", "kind_of_order_is_decided_in_this_method": false}, "notes_on_the_results": {"notes": ["Every transition is moved up by 1.00 eV, which makes the least direct gap 2.73 eV, as in HSE06. That is also its band gap.", "The transition across r²SCAN+U+rVV10's least direct gap, at the zone-boundary point k = (0, 1, 0), is forbidden or nearly so: its Kane energy 2|p|²/m is under 0.01 eV. The first transition at that point whose mean Kane energy is 1 eV or more lies 2.81 eV higher.", "Direct absorption that is under 1 per μm, but can still matter in a thick piece, begins at the least direct gap of 2.73 eV.", "Some polarisation reaches 1 per μm at 2.93 eV, but from 3.00 to 4.77 eV none does, and only at 4.90 eV do they all. The first polarisation lies along b and the last along b, 0° apart. In between, the strongest absorption falls back to 0.00 per μm, at 3.18 eV.", "Up to 10 eV, the mean ε₂, smoothed by 0.1 eV, has 6 peaks, of which the lowest in energy and the most prominent are 1.3 at 5.3 eV, 2.5 at 7.0 eV, 2.8 at 8.3 eV and 2.8 at 9.4 eV.", "The mean index rises by 0.0218 from 656 to 486 nm, for an Abbe number of 32.4, which doesn't count, since the crystal absorbs at or near those wavelengths.", "Sunlight (AM1.5G) offers 3.7 mA/cm² above the band gap of 2.73 eV, of which a film 500 nm thick on a mirror, with no reflection at its front, absorbs 0.4. With only the radiative loss of a perfect absorber with that gap, a film's efficiency would be 0.8%.", "A weaker band lies below the main absorption, and the onset at 1 per μm may be either's.", "The remaining notes are on the crystal's structure and ground state.", "The crystal's relaxation moved far from the starting structure.", "The crystal's relaxation began in space group Fm-3m with 10 atoms in the primitive cell, and didn't keep that symmetry.", "The magnetic order is undecided, since the lowest states are too close to rank with confidence. The spins lie 7.6 Å or more apart and hardly couple, so they would be paramagnetic at all but the lowest temperatures.", "The gap depends on the order: in r²SCAN+U+rVV10 and on the same k-points, another state, with opposed spins and no net moment, has a gap that is 0.13 eV wider."]}, "run_times": {"this_property": ["HSE06 single point with band energies (10 atoms, 3×3×3 k-mesh, bands at 7 k-points, spin-polarised): 26 s on 16 vCPUs (AMD EPYC).", "r²SCAN+U+rVV10 single point with independent-particle optics (10 atoms, 144 k-points, 72-point k-mesh for the optics, 103 bands, k·p interpolation between the k-points, spin-polarised): 53 s on 16 vCPUs (Intel Xeon).", "r²SCAN+U+rVV10 single point with independent-particle optics (10 atoms, 144 k-points, 1 k-point for the optics, 25 empty bands, spin-polarised): 32 s on 16 vCPUs (AMD EPYC).", "Together these used 30 vCPU-minutes."]}}